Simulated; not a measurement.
{"formula": "Sr2NiPtO6", "space_group": "P2_1/c", "property": "Bader charges", "method": {"name": "r²SCAN+U (U = 2.4 eV on Ni), with Bader's analysis of the density", "program": "our DFT code", "known_error": "In our tests on over 100 crystals, our DFT code's and VASP's mean charges of an element differed by 0.01 e in the median, and by about 0.3 e at most, in perchlorates, where our DFT code's match a calculation with all the electrons."}, "notes": ["A Bader charge is not an oxidation state: in a salt it's usually smaller, and in an alloy it also counts how the atoms share the space.", "Our own script averages the atoms' charges, and gives any maximum of the density on a bond between two like atoms of a non-metal or metalloid to those atoms.", "Electrons between the atoms, as in an electride, count as an atom's unless the density has a maximum there.", "The values leave out spin–orbit coupling.", "The remaining notes are on the crystal's structure and ground state.", "The magnetic orders were compared without spin–orbit coupling, which is strong on Pt, and can change which is lowest.", "r²SCAN+U can choose the wrong magnetic order, or give one to a crystal that really has none."], "caution": "The crystal's structure or ground state is in some doubt; see the notes after the results.", "structure": {"cell": {"a": 5.596, "b": 5.561, "c": 9.662, "beta": 125.35}, "sites": [["Sr", "4e", 0.2526, 0.0239, 0.7493], ["Ni", "2a", 0, 0, 0], ["Pt", "2d", 0.5, 0, 0.5], ["O", "4e", 0.1991, 0.0056, 0.2556], ["O", "4e", 0.2564, 0.7151, 0.0294], ["O", "4e", 0.3156, 0.2245, 0.0294]], "relaxed_in": "r²SCAN+U (U = 2.4 eV on Ni)", "starting_structure": "a calculated one from the Alexandria database"}, "values": {"mean_charges_e": {"Sr": 1.64, "Ni": 1.41, "Pt": 1.93, "O": -1.1}, "mean_basin_volumes_Å3": {"Sr": 15.5, "Ni": 8.3, "Pt": 11.0, "O": 12.1}}, "ground_state": {"method": "r²SCAN+U", "program": "our DFT code", "energy_above_hull_meV_per_atom": 40, "magnetic_order": "ferromagnetic", "kind_of_order_is_decided_in_this_method": false}, "notes_on_the_results": {"notes": ["The remaining notes are on the crystal's structure and ground state.", "The magnetic order is undecided, since the lowest states are too close to rank with confidence.", "The crystal comes out as a metal with its U, which suits insulators: a U favours moments, and an order of charges or orbitals that would open a gap can be missed."]}, "run_times": {"this_property": ["Our DFT code, r²SCAN+U single point with Bader charges (20 atoms, 350 k-points, spin-polarised): 72 s on 16 vCPUs (AMD EPYC)."]}}